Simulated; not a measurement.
{"formula": "LiCa3OsO6", "space_group": "R-3c", "property": "relaxed structure and ground state", "method": {"name": "optB86b-vdW", "program": "VASP 6.6.1", "in_general": "The crystal is relaxed with density functional theory in VASP, a plane-wave PAW code, using optB86b-vdW, a nonlocal van der Waals functional, with spin. DFT starts from a learned potential's guess (PET-MAD or PET-OMat) where that lies near the starting structure, and from the starting structure too where the guess goes far. A few collinear magnetic orders are tried wherever a moment survives, and the relaxation keeps the starting symmetry unless such an order lowers it. All this is at 0 K, for perfectly ordered crystals, without zero-point energy, spin–orbit coupling or a Hubbard U. VASP gives the energies, forces and stresses, and our own optimiser moves the atoms and the cell, with the stress corrected for the finite cutoff."}, "structure": {"cell": {"a": 9.232, "c": 10.737}, "sites": [["Li", "6a", 0, 0, 0.25], ["Ca", "18e", 0.3563, 0, 0.25], ["Os", "6b", 0, 0, 0], ["O", "36f", 0.0274, 0.185, 0.3927]], "relaxed_in": "optB86b-vdW", "starting_structure": "a measured one from the Crystallography Open Database", "before_relaxation": {"space_group": "R-3c", "cell": {"a": 9.274, "c": 10.78}, "sites": [["Li", "6a", 0, 0, 0.25], ["Ca", "18e", 0.3543, 0, 0.25], ["Os", "6b", 0, 0, 0], ["O", "36f", 0.0277, 0.1835, 0.3943]]}}, "values": {"volume_Å3_per_atom": 12.01, "density_g_per_cm3": 5.2, "formation_energy_eV_per_atom": -2.479, "band_gap_eV": 0.74, "least_direct_gap_eV": 0.74, "magnetic_order": "antiferromagnetic", "net_spin_moment_μB_per_formula_unit": 0.0, "largest_atomic_spin_moment_μB": 1.2}, "measured": ["Measured at 290 K: a = 9.274 Å and c = 10.780 Å (Shi et al., Journal of the American Chemical Society, 2010; COD 4102563). The relaxed volume is 1.3% smaller. In the measured cell, the relaxed fractional coordinates put every atom within 0.03 Å of its measured place."], "notes_on_the_results": {"notes": ["Relaxed LiCa₃OsO₆: space group R-3c, 22 atoms in the primitive cell, 12.01 Å³ per atom, 5.20 g/cm³", "Neighbours: Li has 6 O at 2.21 Å [distorted LiO₆ trigonal prism]. Ca has 8 O at 2.30 to 2.71 Å. Os has 6 O at 1.97 Å [OsO₆ octahedron]. O has 1 Os at 1.97 Å, 1 Li at 2.21 Å and 4 Ca at 2.30 to 2.71 Å. The shortest Li–Os distance is 2.68 Å, Ca–Os 3.11 Å, Li–Ca 3.29 Å and Ca–Ca 3.47 Å.", "Formation energy: −2.479 eV per atom, from bcc Li (space group Im-3m), fcc Ca (space group Fm-3m), hcp Os (space group P6_3/mmc) and O₂ molecules.", "Magnetism: antiferromagnetic, with no net moment. Spins are opposed in all of the Os–Os pairs at 5.37 Å and in all at 5.62 Å. The spins form alternating (101) layers, 3.2 Å apart. The moments within atomic spheres, whose radii are about 0.4 of each atom's shortest bond and so grow with it, are Os ±1.20, O ±0.11 μB.", "This is the lowest state found from seven collinear starts. On the structure relaxed from parallel spins, rougher runs with fewer k-points give the states these energies in meV per Os, by the share of Os–Os pairs that are opposed: this order (all at 5.38 Å, all at 5.63 Å and none at 6.43 Å), −89; all at 5.38 Å, 1/3 at 5.63 Å and 2/3 at 6.43 Å, −63; half at 5.38 Å, half at 5.63 Å and all at 6.43 Å, −57; half at 5.38 Å, half at 5.63 Å and 1/3 at 6.43 Å, −52; parallel, 0. With each relaxed and with the full k-points, this state lies 91 meV per Os below parallel spins. The list leaves out further states, from −40 up.", "Band gap (optB86b-vdW): 0.74 eV, direct, at the zone-boundary point k = (0.5, 0, 0.5). Here k is in the reciprocal axes of the conventional cell."]}, "run_times": {"this_calculation": ["The learned potential PET-MAD, first guess at the structure, which DFT may not use (22 atoms): 15 s on 4 vCPUs (Intel Xeon).", "VASP, optB86b-vdW single point, 13 runs: from 62 s (22 atoms, 54 k-points, light settings) to 7.5 min (44 atoms, 32 k-points, spin-polarised, light settings) on 32 vCPUs, summing to 47 min.", "The learned potential PET-OMat, finite-difference Hessian to precondition DFT's relaxation, 2 runs (22 atoms): 15 s each on 4 vCPUs (AMD EPYC).", "VASP, optB86b-vdW relaxation, 2 runs (22 atoms, 54 k-points, spin-polarised, 3 steps): 3.7 to 4.2 min each on 32 vCPUs (Intel Xeon).", "VASP, optB86b-vdW single point with band energies (22 atoms, 108 k-points, bands at 194 k-points, spin-polarised): 12 min on 32 vCPUs (AMD EPYC).", "Together these used 36 vCPU-hours."]}}